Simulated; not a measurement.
{"formula": "K2MnCl6", "space_group": "Fm-3m", "property": "infrared spectrum", "method": {"name": "r²SCAN+U (U = 1.7 eV on Mn), from the harmonic vibrations at Γ and the Born charges, with those charges from Berry phases, and with the electronic permittivity in HSE06", "program": "dft", "known_error": "In our tests of r²SCAN on 200 measured infrared and Raman lines of 41 crystals, half of the frequencies were within 1.6% and nine in ten within 7%, soft ones worst, but no intensity was compared with a measurement; none of those tests was on a magnet."}, "notes": ["In our tests HSE06's electronic permittivity was 5% below the measured one in MnO, and 7 to 25% below PBEsol+U's in four oxides.", "By symmetry, the optical modes are A1g + Eg + 2T2g, seen in Raman spectra alone; 3T1u, seen in infrared spectra alone; and T1g + T2u, seen in neither.", "Only a few kinds of bond are examined in naming a mode's motion, so it may also stretch others.", "The magnetic order has less symmetry than the atoms, and the modes are averaged over its domains, so any splitting that it causes is left out.", "The lines are at their harmonic, transverse frequencies. Stability away from Γ wasn't calculated. Intensities are areas, averaged over directions and for a mole of the formula as it's written. A relative one has the largest as 100, and is null where symmetry forbids the line. Only the main shares of the kinetic energy are given.", "The remaining notes are on the crystal's structure and ground state.", "In our tests on five chlorides and bromides, the gap in r²SCAN with a U was up to 1.5 eV too narrow.", "r²SCAN+U can choose the wrong magnetic order, or give one to a crystal that really has none."], "caution": "Some of these results are doubtful; see the notes after them.", "values": {"infrared_active_lines": 3, "strongest_line_cm-1": 352, "its_intensity_km_per_mol": 669, "total_intensity_km_per_mol": 959, "highest_polar_longitudinal_frequency_cm-1": 373, "lines": [{"frequency_cm-1": 16, "symmetry": "T1g", "relative_intensity": null, "raman_active": false, "kinetic_energy": "Cl 100%", "motion": "turns MnCl₆ groups"}, {"frequency_cm-1": 77, "symmetry": "T2g", "relative_intensity": null, "raman_active": true, "kinetic_energy": "K 99%"}, {"frequency_cm-1": 78, "symmetry": "T1u", "relative_intensity": 43, "raman_active": false, "kinetic_energy": "K 77%, Cl 17%"}, {"frequency_cm-1": 127, "symmetry": "T2u", "relative_intensity": null, "raman_active": false, "kinetic_energy": "Cl 100%", "motion": "bends MnCl₆ groups"}, {"frequency_cm-1": 183, "symmetry": "T2g", "relative_intensity": null, "raman_active": true, "kinetic_energy": "Cl 99%", "motion": "bends MnCl₆ groups"}, {"frequency_cm-1": 203, "symmetry": "T1u", "relative_intensity": 0, "raman_active": false, "kinetic_energy": "Cl 81%, Mn 19%", "motion": "bends MnCl₆ groups"}, {"frequency_cm-1": 241, "symmetry": "Eg", "relative_intensity": null, "raman_active": true, "kinetic_energy": "Cl 100%", "motion": "stretches Mn–Cl antisymmetrically"}, {"frequency_cm-1": 298, "symmetry": "A1g", "relative_intensity": null, "raman_active": true, "kinetic_energy": "Cl 100%", "motion": "stretches Mn–Cl symmetrically"}, {"frequency_cm-1": 352, "symmetry": "T1u", "relative_intensity": 100, "raman_active": false, "kinetic_energy": "Mn 60%, Cl 40%", "motion": "stretches Mn–Cl antisymmetrically"}]}, "structure": {"cell": {"a": 9.711}, "sites": [["K", "8c", 0.25, 0.25, 0.25], ["Mn", "4a", 0, 0, 0], ["Cl", "24e", 0.2359, 0, 0]], "relaxed_in": "r²SCAN+U (U = 1.7 eV on Mn)", "starting_structure": "a measured one from the Crystallography Open Database"}, "ground_state": {"method": "r²SCAN+U", "program": "dft", "energy_above_hull_meV_per_atom": 0, "magnetic_order": "antiferromagnetic"}, "notes_on_the_results": {"notes": ["The Born charges, as means over directions and each element's atoms, are 1.23 for K, 2.25 for Mn and −0.78 for Cl. A line's dipole needn't follow from the mean Born charges, since their principal values run from −1.59 to −0.38 for Cl. A flat surface's strongest phonon polariton, at which the permittivity is −1, lies at 368 cm⁻¹.", "The lowest vibration at Γ, at 16 cm⁻¹, is too near zero to tell whether the crystal would distort."]}, "run_times": {"this_property": ["r²SCAN+U finite-difference Γ-point phonons with their ground state (18 atoms, 64 k-points, spin-polarised): 83 s on 16 vCPUs (AMD EPYC).", "r²SCAN+U single point with Berry-phase polarisation, 11 runs (18 atoms, 144 k-points, spin-polarised): 7 to 68 s each on 16 vCPUs, summing to 4.8 min.", "HSE06 single point (18 atoms, 36 k-points, spin-polarised): 49 s on 16 vCPUs (Intel Xeon).", "HSE06 DFPT permittivity and Born charges with their ground state (18 atoms, 36 k-points, further k-points of its own for the field's response, spin-polarised): 9.2 min on 32 vCPUs (Intel Xeon).", "Together these used 6.8 vCPU-hours."]}}